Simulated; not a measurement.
{"property": "capture of carriers at a defect's level", "host": "crystalline InGaZnO₄, with Ga and Zn ordered in rows", "formula": "InGaZnO4", "space_group": "P2/m", "defect": "a vacancy of In next to a vacancy of O", "symbol": "v_In–v_O", "level": "(+1/0)", "lies_on": "site 2 of In's 2 kinds (6 O at a mean 2.19 Å in the crystal) and site 4 of O's 4 kinds (3 In and 1 Zn at a mean 2.12 Å in the crystal)", "series": ["Capture at the levels of v_In–v_O in crystalline InGaZnO₄, with Ga and Zn ordered in rows", "Capture at the (+1/0) level of v_In in crystalline InGaZnO₄, with Ga and Zn ordered in rows, alone and with a neighbouring defect", "Capture at the (+1/0) level of v_O in crystalline InGaZnO₄, with Ga and Zn ordered in rows, alone and with a neighbouring defect"], "method": "Every value is calculated by DFT, and not measured, in our plane-wave PAW DFT code. Each is under its method's name: the screened hybrid HSE06; DD-r²SCAN, which is r²SCAN with a share of 1/ε∞ = 0.247 of unscreened exact exchange; the middle-range hybrid HISS; or plain r²SCAN, whose gap is too narrow. The cell has 168 sites, on r²SCAN's lattice, with one mean-value k-point and smooth cutoffs centred on 510 eV (HSE06 and HISS) and 540 eV (DD-r²SCAN and r²SCAN). Each charge's start came from a search of many sites, shapes and spins in r²SCAN and HSE06, on an earlier build. HSE06 relaxed those starts. To find two states that a downhill path joins, one charge's structure is then given the other charge and relaxed. Each method relaxed both states at those spins, and followed each along the line through the minima, with closed shells kept unpolarised. Lower electronic states were searched for at both minima's structures, and not at the other points. The points take a looser SCF tolerance than the default, which moved a test's energy by under 0.2 meV. Where the carrier leaves its orbital on the defect, the difference of the two curves is extended as a straight line. Levels have Kumagai and Oba's correction (Phys. Rev. B 89, 195205), and count from that method's own band edges. The ions beyond the cell are added, as a second vibration that a point charge displaces, to the relaxation energies, Huang–Rhys factors, light, barriers and cross-sections. Cross-sections follow Alkauskas, Yan and Van de Walle (Phys. Rev. B 90, 075202), on each method's anharmonic curves. All take HSE06's electron–phonon coupling with the bands within 26 meV of the edge, uncorrected for the cell's charge, and a point charge's Sommerfeld factor at HSE06's harmonic mean mass. That analysis is by our own code. There is no spin–orbit coupling, dispersion term, vibrational entropy or narrowing of the gap by vibrations.", "lab_check": {"result": "This kind missed most of the marks that were set before it was compared with measurements. Only its levels passed. The figures are HSE06's, mostly for Si, Ge and GaN, and no gate oxide or silicon nitride was checked.", "levels": "Passed in HSE06 and DD-r²SCAN, and missed in the other two. 55 of 57 were found, and missed by 0.13 eV on average (10% of the gap), and by up to 0.67. DD-r²SCAN's missed by 0.13, HISS's by 0.18 and r²SCAN's by 0.28. Differences within a host missed by 0.14 eV, which is 90% of their mean size, though those over 0.2 eV had the right sign in 93% of pairs. The only three in oxides (Ga₂O₃ and ZnO) were all about 0.4 eV too shallow (34 to 71% of their depth). HSE06's gaps of GaN and AlN are 8% too narrow, and the other hybrids' 5 to 16% too wide. Oxides' gaps may be further off.", "relaxation_energies": "Missed. 20 were too large by 0.17 eV on average (53% of the measured mean), as an offset and not a factor, and the other hybrids' were larger still. In GaN about 0.07 eV of that comes from how the measured ones are defined. Changes within a host were good to 28%, and those over 0.1 eV had the right sign in 96% of pairs. Ten phonon energies were 37% too low, largely as they leave out the ions beyond the cell.", "light": "Missed. All 16 energies were too low, by 0.45 eV on average (17%; DD-r²SCAN's missed by 12% and HISS's by 11%) and by up to 1.3 in ZnO, though changes over 0.2 eV within a host all had the right sign. Ten widths in GaN were within 11% on average, but their order was unreliable.", "cross_sections": "Missed badly. 30 of 44 got a value. The 16 that release under three times their relaxation energy were off by a median factor of 10, and by up to 10⁵. The other 14 were off by a median factor of about 6,000, and by up to 10¹⁰ or more, nearly all too low, as were all 7 at attractive centres.", "barriers": "Missed. The cross-sections' own had a value for only 11, which missed by 0.02 eV on average, or as much as their size. Of the 16 classical barriers on the curves, 8 were under 0.1 eV, and the rest were 0.12 to 2.3 eV. So a high barrier or a small cross-section here doesn't show that the real capture is slow."}, "known_error": "A random sample, of 69 levels of 25 defects, was repeated in HSE06 in a cell about twice as large, at one k-point. In gaps over 2 eV the levels moved by 0.3% of the gap on average, the relaxation energies by 1.5% of their mean and the barriers by 5% of theirs. In narrower gaps those were 1.3%, 7% and 27%, the last mostly in a few cases. Cross-sections typically moved under twofold, but at worst by over 10⁵ (in Ge). By the later, fuller set of those repeats, about one in nine distances between the minima, and one in seven Huang–Rhys factors, moved by 10% or more. Searching 26 crossings in all coordinates changed their barriers by about 20% of their mean, and lowered 5 by over 0.1 eV. In a small cell, VASP's HSE06 repeated 172 sums of the two relaxation energies to 0.3% of their mean in the wider gaps, and to 0.5% in the narrower. In one more it ended in another electronic state, and was 55% higher. A barrier that rests on an extended curve is rough. Searching 61 defects again, with three times the random moves, found a lower state at 7 of their 183 stable charges (4%).", "definitions": "Q is the mass-weighted distance along the straight line from the higher charge's minimum (x = 0) to the lower's (x = 1). A charge's relaxation energy is its energy at the other's structure above its own minimum. Its phonon energy is from the cell's curvature along Q about that minimum, and its Huang–Rhys factor counts the phonons in its relaxation. A barrier on the curves is the least classical energy at which the two states meet, with the carrier at its band's edge. Tunnelling or a crossing off the line can make a real activation energy far lower, and a repulsive centre's field adds to it. Marcus's is (released − λ)²/4λ, for the mean relaxation energy λ, where the two are within twofold. A capture is inverted if it releases more than the final charge's relaxation energy. Light's energies are vertical ones, between the level and that band's edge. They're given where they lie in the gap and both charges keep the carrier on the defect, and don't show that it glows. A width is at half height, for a Gaussian. It takes one vibration along the line for all those in the cell, and so is narrower than they would give wherever soft and stiff ones both take part. A cross-section is for direct capture by many phonons alone, into one final structure, and is the coefficient over √(3kT/m), with the density-of-states mass. It leaves out capture through excited or hydrogen-like states, other vibrations, Auger capture and light, so a real one can be far larger. The carrier is taken to be in its band, though many oxides trap holes by themselves. A host's atom between the sites, with an empty site beside it, has sometimes just swung aside by about 1 Å, with its bonds whole. A small v is a vacancy.", "notes_with_values_in_HSE06_unless_they_name_another_method": ["Some of these results are doubtful; see the notes after them."], "band_gap_eV": {"HSE06": 3.02, "DD-r²SCAN": 4.08, "HISS": 4.04, "r²SCAN": 1.79}, "level_above_valence_band_eV": {"HSE06": 0.43, "DD-r²SCAN": 1.09, "HISS": 1.0}, "distance_between_the_minima_u½Å": {"HSE06": 3.53, "DD-r²SCAN": 3.61, "HISS": 3.69}, "longest_move_of_an_atom_Å": {"HSE06": 0.2, "DD-r²SCAN": 0.21, "HISS": 0.22}, "part_of_each_relaxation_energy_from_ions_beyond_the_cell_eV": 0.26, "states": [{"charge": 1, "net_spin_μB": 2, "structure_in_HSE06": "A 4-fold site of O is empty. A 6-fold site of In is empty. The two empty sites are 2.15 Å apart.", "relaxation_is_a_rough_one_from_an_extended_curve_in": "HSE06 and DD-r²SCAN", "relaxation_energy_eV": {"HSE06": 1.04, "DD-r²SCAN": 1.32, "HISS": 1.42}, "phonon_energy_meV": {"HSE06": 24, "DD-r²SCAN": 25, "HISS": 26}, "Huang_Rhys_factor": {"HSE06": 36.0, "DD-r²SCAN": 45.0, "HISS": 48.0}}, {"charge": 0, "net_spin_μB": 1, "structure_in_HSE06": "A 4-fold site of O is empty. A 6-fold site of In is empty. The two empty sites are 2.15 Å apart.", "relaxation_energy_eV": {"HSE06": 1.26, "DD-r²SCAN": 1.43, "HISS": 1.53}, "phonon_energy_meV": {"HSE06": 29, "DD-r²SCAN": 30, "HISS": 31}, "Huang_Rhys_factor": {"HSE06": 38.0, "DD-r²SCAN": 43.0, "HISS": 45.0}}], "electron_capture": {"reaction": "v_In–v_O(+1) + e⁻ → v_In–v_O(0)", "centre": "attractive", "energy_released_eV": {"HSE06": 2.59, "DD-r²SCAN": 2.99, "HISS": 3.04}, "barrier_rests_on_an_extended_curve_in": "HSE06, DD-r²SCAN and HISS", "barrier_on_the_curves_eV": {"HSE06": "0.3 to 0.5, by where the extension begins"}, "Marcus's_barrier_eV": {"HSE06": 0.46, "DD-r²SCAN": 0.48, "HISS": 0.41}, "emitted_light_eV": {"HSE06": 1.34, "DD-r²SCAN": 1.56, "HISS": 1.51}, "its_width_at_0_K_eV": {"DD-r²SCAN": 0.51, "HISS": 0.53}, "doubts_on_the_cross_section": "The coupling was taken at a minimum beyond the stretch over which the curves follow one orbital, so it may be another orbital's. An attractive centre often captures much faster through its hydrogen-like states.", "direct_multiphonon_cross_section_at_300_K_cm²": {"DD-r²SCAN": 2.7e-20, "HISS": 1.1e-19}, "its_range_among_the_hybrids_in_decades": 0.6, "in_HSE06": {"coupling_eV_per_u½Å": 0.02, "coupling_taken_at": "v_In–v_O(+1)", "Sommerfeld_factor_at_300_K": 6.9}}, "hole_capture": {"reaction": "v_In–v_O(0) + h⁺ → v_In–v_O(+1)", "centre": "neutral", "energy_released_eV": {"HSE06": 0.43, "DD-r²SCAN": 1.09, "HISS": 1.0}, "barrier_rests_on_an_extended_curve_in": "DD-r²SCAN", "barrier_on_the_curves_eV": {"DD-r²SCAN": 0.01, "HISS": 0.04}, "Marcus's_barrier_eV": {"HSE06": 0.11, "DD-r²SCAN": 0.01, "HISS": 0.04}, "absorbed_light_that_frees_the_carrier_eV": {"HSE06": 1.68, "DD-r²SCAN": 2.52, "HISS": 2.53}, "doubts_on_the_cross_section": "The coupling was taken at a minimum beyond the stretch over which the curves follow one orbital, so it may be another orbital's.", "direct_multiphonon_cross_section_at_300_K_cm²": {"HSE06": 3.7e-17, "DD-r²SCAN": 2.3e-15, "HISS": 8.6e-16}, "its_range_among_the_hybrids_in_decades": 1.8, "in_HSE06": {"coupling_eV_per_u½Å": 0.009, "coupling_taken_at": "v_In–v_O(+1)", "Sommerfeld_factor_at_300_K": 1.0, "coefficient_at_300_K_cm³_per_s": 3e-10, "cross_section_cm²": {"150 K": 5.4e-18, "450 K": 8.8e-17}, "its_activation_energy_near_300_K_eV": 0.06}}, "agreement_between_methods": {"the_level_lies": {"in the gap's lower half": "HSE06, DD-r²SCAN and HISS"}, "the_lower_barrier_on_the_curves_is": {"the hole's": "DD-r²SCAN and HISS"}, "the_electron's_capture_is": {"inverted": "HSE06, DD-r²SCAN and HISS"}, "the_hole's_capture_is": {"not inverted": "HSE06, DD-r²SCAN and HISS"}, "range_of_λ_among_the_hybrids_as_percent_of_its_mean": 25}, "atoms_in_HSE06": {"orbital_that_takes_the_carrier": "By Löwdin's projections at x = 0.5 and one k-point, which can make like atoms differ, it has 75% on O4 (mostly p), and 2% on the half of the atoms that is furthest from the defect.", "bonds_and_near_distances_that_change_most_Å_from_+1_to_0": ["O4–In3 2.307 → 2.118", "Ga1–O11 2.011 → 2.192", "O4–Ga1 2.029 → 1.857", "O4–In4 2.257 → 2.089", "O10–In3 2.187 → 2.285", "O9–Zn2 2.370 → 2.275", "O2–O5 4.737 → 4.800", "O2–O1 3.579 → 3.636", "O4–O5 3.580 → 3.635"], "shortest_distances_between_a_vacancy's_neighbours_Å": ["O–O 3.06 → 3.11 (2.86 in the perfect crystal)", "O–O 3.11 → 3.12 (2.86 in the perfect crystal)", "O–O 3.15 → 3.17 (2.95 in the perfect crystal)", "O–O 3.16 → 3.18 (2.95 in the perfect crystal)", "O–O 3.53 → 3.57 (3.30 in the perfect crystal)", "In–In 3.59 → 3.59 (3.30 in the perfect crystal)"], "columns": "atom | place at x = 0, in Å from the defect's middle | move to x = 1, in Å | moments at x = 0 and 1, in μB | Bader charges likewise", "nearest_atoms": ["Zn1 | 0.80 0.47 2.76 | -0.01 -0.01 0.01 | 0.00 0.00 | 1.32 1.31", "O1 | -2.58 -1.50 -1.65 | -0.04 -0.01 -0.01 | 0.86 0.88 | -0.74 -0.73", "O2 | -0.76 1.58 -1.63 | -0.01 0.03 -0.02 | 0.01 0.00 | -1.29 -1.30", "In1 | 2.58 -0.58 -0.67 | 0.01 0.00 0.01 | 0.00 0.00 | 1.93 1.93", "In2 | 0.80 2.54 -0.64 | -0.01 -0.01 -0.02 | 0.00 0.00 | 1.93 1.93", "O3 | 1.00 -1.48 -1.67 | 0.01 0.00 0.00 | 0.00 0.00 | -1.30 -1.30", "O4 | -2.61 0.55 0.69 | -0.04 0.02 -0.02 | 0.87 0.01 | -0.75 -1.31", "O5 | -0.86 -2.57 0.65 | 0.01 -0.02 0.02 | 0.02 0.01 | -1.31 -1.31", "O6 | 2.40 1.39 -1.41 | 0.00 0.00 0.00 | 0.00 0.00 | -1.29 -1.29", "O7 | 0.88 2.35 2.58 | 0.01 0.01 0.10 | 0.00 0.00 | -1.34 -1.34", "In3 | -2.42 2.41 -0.65 | -0.01 -0.11 0.14 | 0.01 0.00 | 1.99 1.99", "In4 | -4.19 -0.49 -0.54 | 0.07 0.06 0.12 | 0.02 0.01 | 1.99 1.98", "Ga1 | -2.47 0.47 2.72 | -0.03 0.01 -0.20 | 0.01 0.00 | 2.00 1.99", "O8 | -4.09 1.41 -1.51 | -0.03 0.02 -0.01 | 0.01 0.00 | -1.30 -1.31", "O9 | -2.50 2.35 2.77 | 0.00 0.03 0.04 | 0.02 0.00 | -1.33 -1.34", "O10 | -2.48 4.35 -1.66 | 0.00 -0.05 0.03 | 0.00 0.00 | -1.33 -1.33", "O11 | -2.47 0.45 4.73 | -0.01 0.01 -0.02 | 0.00 0.00 | -1.34 -1.34", "Zn2 | -2.43 2.42 5.14 | 0.00 -0.01 -0.05 | 0.00 0.00 | 1.36 1.36"]}, "curves_in_HSE06": {"columns": "x | Q in u½Å | the cell's energy in eV above its own minimum, of v_In–v_O(+1) | of v_In–v_O(0). Brackets mark a point that the curve leaves out, as one charge's electrons are changing their state there or before it, and a dash one that wasn't obtained.", "points": ["-1.72 | -6.07 | 2.609 | –", "-1.26 | -4.47 | 1.404 | –", "-0.83 | -2.92 | 0.599 | –", "-0.40 | -1.41 | 0.140 | (1.407)", "0.00 | 0.00 | 0.000 | (0.995)", "0.25 | 0.88 | 0.055 | 0.614", "0.50 | 1.77 | 0.218 | 0.288", "0.75 | 2.65 | 0.462 | 0.076", "1.00 | 3.53 | (0.528) | 0.000", "1.34 | 4.75 | (0.678) | 0.160", "1.66 | 5.86 | (1.120) | 0.622", "1.97 | 6.95 | (1.897) | 1.425", "2.27 | 8.04 | (3.074) | 2.629"]}, "host_crystal": {"primitive_cell_Å": ["6.6346 0.0248 0.0275", "-1.6479 2.8543 0.0000", "1.6985 0.9806 8.6074"], "supercell_matrix": [[-2, -3, 1], [0, 3, -1], [-1, -3, -1]], "nearest_image_Å": 13.2, "means_over_directions_in_r²SCAN": {"optical_permittivity": 4.05, "static_permittivity": 11.9, "mean_longitudinal_optical_phonon_meV": 70}, "masses_of_one_band_and_valley_in_HSE06": {"electron": {"density_of_states": 0.25, "harmonic_mean": 0.25}, "hole": {"density_of_states": 2.1, "harmonic_mean": 1.7}}}, "notes_on_the_results": {"notes_with_values_in_HSE06_unless_they_name_another_method": ["v_In–v_O(+1) is never the lowest charge (a negative U), by at least 0.43 eV: +2 and 0 are equal at 0.86 eV from the valence band's edge.", "In HSE06 the range of the electron's barrier includes an extension from a point at which two orbitals seem to mix, which tends to be too high.", "In HSE06 the carrier changes its orbital on the defect between the minima. The curves keep to one orbital, so barriers beyond that change are less sure.", "In r²SCAN a carrier spread over the cell on relaxing, so there are no values."]}, "run_times": ["HSE06 relaxation and search for lower electronic states in our DFT code, 3 runs (166 atoms): 28 to 40 s each on one H200.", "HSE06 in our DFT code: both charges' relaxations, the points of both curves, and the searches for lower electronic states (166 atoms): 319 s on one H100.", "HSE06 relaxation of the perfect supercell, and band edges in the primitive cell, in our DFT code (168 atoms): 20 s on one H200.", "HSE06 electron–phonon couplings with the band edges in our DFT code (166 atoms): 126 s on one H100.", "DD-r²SCAN in our DFT code: both charges' relaxations, the points of both curves, and the searches for lower electronic states (166 atoms): 407 s on one H200.", "DD-r²SCAN relaxation of the perfect supercell, and band edges in the primitive cell, in our DFT code (168 atoms): 27 s on one H200.", "HISS in our DFT code: both charges' relaxations, the points of both curves, and the searches for lower electronic states (166 atoms): 346 s on one H200.", "HISS relaxation of the perfect supercell, and band edges in the primitive cell, in our DFT code (168 atoms): 41 s on one H200.", "r²SCAN in our DFT code: both charges' relaxations, the points of both curves, and the searches for lower electronic states (166 atoms): 1,238 s on 32 vCPUs (Intel Xeon).", "r²SCAN relaxation of the perfect supercell, and band edges in the primitive cell, in our DFT code (168 atoms): 18 s on 32 vCPUs (AMD EPYC)."]}